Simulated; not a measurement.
{"formula": "YTaON2", "space_group": "P1", "property": "orbital make-up of the electronic states", "method": {"name": "r²SCAN, with Löwdin's projections of the states", "program": "our DFT code", "known_error": "In our tests on 61 crystals, our DFT code and VASP agreed within 0.05 eV on a centre and 1 point on a share nine times in ten, but another choice of orbitals often changes a share by 10 to 60% of itself, and typically moves a centre by 0.1 eV, or by 0.3 for an early metal's d and 0.7 for a metal's p."}, "notes": ["Our DFT code projects the states on free atoms' orbitals, made orthogonal by Löwdin's method, and our own script averages over energy, so counts and shares are approximate.", "A shell's centre is the mean energy of the middle 80% of its filled states, over all its element's atoms, and its marks are the means around their 10% and 90% points. Its count includes its share of the bonds, so a formally empty shell has one too.", "What a shell has below the lowest energy that is counted, as in the 2s bands of N, O and F, is left out, so its count can be short.", "Energies are from the valence-band top, and states are counted down to −12 eV. A shell may have gaps between its marks, so its centre is a mean and needn't be a level. Weight in a distant band can pull a mark far out, and the centre too.", "The shares of the highest filled and the lowest empty state are means over any states that are degenerate with them. Those within 0.3 eV can differ, since a flatter band nearby can outweigh that state.", "The rest of the states lies in shells that aren't named, such as most elements' outer s, or in no orbital, as between the atoms. Most metals' empty p shells aren't projected on, so their neighbours' counts and shares take in part of that weight.", "The d shell of Y is wide enough to take in part of the neighbours' states, so its weight in the filled states can be too high.", "These states are calculated without spin–orbit coupling, which would split Ta 5d.", "The remaining notes are on the crystal's structure and ground state.", "The gap in r²SCAN is typically 20 to 30% too narrow, by our tests."], "values": {"filled_shells": {"Y 4d": {"electrons_per_atom": 1.3, "centre_eV": -2.83, "lower_mark_eV": -4.9, "upper_mark_eV": -0.7}, "Ta 5d": {"electrons_per_atom": 2.6, "centre_eV": -3.49, "lower_mark_eV": -5.1, "upper_mark_eV": -1.3}, "O 2p": {"electrons_per_atom": 5.0, "centre_eV": -3.39, "lower_mark_eV": -5.1, "upper_mark_eV": -1.3}, "N 2p": {"electrons_per_atom": 4.2, "centre_eV": -2.15, "lower_mark_eV": -4.4, "upper_mark_eV": -0.4}}, "shares_within_0.3_eV_of_the_valence_band_top_percent": {"N 2p": 83, "Y 4d": 5, "O 2p": 5, "Ta 5d": 4, "the rest": 4}, "shares_within_0.3_eV_of_the_conduction_band_bottom_percent": {"Ta 5d": 81, "Y 4d": 8, "N 2p": 7, "O 2p": 2, "the rest": 2}, "shares_of_the_highest_filled_state_percent": {"N 2p": 86, "Y 4d": 5, "O 2p": 3, "Ta 5d": 2, "the rest": 4}, "shares_of_the_lowest_empty_state_percent": {"Ta 5d": 83, "Y 4d": 12, "N 2p": 2, "O 2p": 1, "the rest": 1}}, "structure": {"cell": {"a": 5.502, "b": 9.723, "c": 9.725, "alpha": 71.82, "beta": 90, "gamma": 90.01}, "sites": [["Y", "1a", 0, 0, 0], ["Y", "1a", 0.0026, 0.4986, 0.5035], ["Y", "1a", 0.4644, 0.2557, 0.7421], ["Y", "1a", 0.4731, 0.7609, 0.2452], ["Y", "1a", 0.4958, 0.0633, 0.437], ["Y", "1a", 0.506, 0.5645, 0.9366], ["Y", "1a", 0.9655, 0.3075, 0.1937], ["Y", "1a", 0.9724, 0.8047, 0.6988], ["Ta", "1a", 0.004, 0.4157, 0.8454], ["Ta", "1a", 0.0049, 0.6509, 0.0967], ["Ta", "1a", 0.4647, 0.1511, 0.0895], ["Ta", "1a", 0.4957, 0.4221, 0.334], ["Ta", "1a", 0.5031, 0.6578, 0.5873], ["Ta", "1a", 0.5025, 0.9076, 0.8532], ["Ta", "1a", 0.9617, 0.1513, 0.5873], ["Ta", "1a", 0.9949, 0.8968, 0.3596], ["O", "1a", 0.1743, 0.0446, 0.774], ["O", "1a", 0.2683, 0.2867, 0.5303], ["O", "1a", 0.3648, 0.2646, 0.2446], ["O", "1a", 0.3684, 0.7667, 0.7415], ["O", "1a", 0.6758, 0.3366, 0.9852], ["O", "1a", 0.7688, 0.093, 0.2254], ["O", "1a", 0.8665, 0.3007, 0.7064], ["O", "1a", 0.8666, 0.8097, 0.2005], ["N", "1a", 0.082, 0.0162, 0.4899], ["N", "1a", 0.0848, 0.5175, 0.9878], ["N", "1a", 0.1742, 0.536, 0.2758], ["N", "1a", 0.1738, 0.73, 0.4682], ["N", "1a", 0.1768, 0.2312, 0.9699], ["N", "1a", 0.2716, 0.7918, 0.0202], ["N", "1a", 0.2745, 0.9855, 0.2174], ["N", "1a", 0.2759, 0.4814, 0.7196], ["N", "1a", 0.5826, 0.5486, 0.4547], ["N", "1a", 0.5841, 0.0535, 0.9542], ["N", "1a", 0.6732, 0.838, 0.4714], ["N", "1a", 0.6737, 0.0322, 0.6683], ["N", "1a", 0.6754, 0.5311, 0.1677], ["N", "1a", 0.7739, 0.279, 0.4213], ["N", "1a", 0.773, 0.5824, 0.7276], ["N", "1a", 0.7748, 0.7826, 0.9206]], "relaxed_in": "r²SCAN", "starting_structure": "a calculated one from the Open Quantum Materials Database"}, "ground_state": {"method": "r²SCAN", "program": "our DFT code", "energy_above_hull_meV_per_atom": 3, "magnetic_order": "none"}, "run_times": {"this_property": ["Our DFT code, r²SCAN single point with density of states (40 atoms, 45 k-points, 360-point k-mesh for the density of states): 7.1 min on 16 vCPUs (AMD EPYC)."]}}